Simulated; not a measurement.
{"formula": "Ta2B", "space_group": "I4/mcm", "property": "core-level shift in X-ray photoemission", "of": {"line": "B 1s", "reference": "ZrB₂, in space group 191"}, "method": {"name": "r²SCAN without spin–orbit coupling, with a core electron lifted to the Fermi level on one atom in a supercell of 48 atoms, and the valence electrons relaxed (ΔSCF). Our own script subtracts the reference crystal's result", "program": "VASP 6.6.1", "known_error": "In our tests on 43 lines of metals it missed the measured shifts by 0.3 eV on average, and Pd's and Pt's in intermetallics were about 0.6 too high."}, "notes": ["A positive shift is a higher binding energy than the reference's. The initial-state part is from the level's depth in the ground state, and the screening part is positive where the hole is screened less well than in the reference. Satellites, vibrations and surfaces are left out.", "The level's depth is from the crystal's own cell, and the screening part from two runs of the supercell with the same settings, with the hole and without. There the hole's atom is a species of its own, and the others may have softer PAW files.", "The reference was calculated at its measured structure."], "values": {"binding_energy_from_the_fermi_level_eV": 187.29, "binding_energy_shift_eV": -0.61, "initial_state_part_eV": -0.3, "screening_part_eV": -0.31, "counted_from": "the Fermi level", "reference_counted_from": "the Fermi level"}, "structure": {"cell": {"a": 5.787, "c": 4.865}, "sites": [["Ta", "8h", 0.1667, 0.6667, 0], ["B", "4a", 0, 0, 0.25]], "relaxed_in": "r²SCAN", "starting_structure": "a measured one from the Crystallography Open Database"}, "ground_state": {"method": "r²SCAN", "program": "our DFT code", "energy_above_hull_meV_per_atom": 33, "magnetic_order": "none"}, "run_times": {"this_property": ["VASP, r²SCAN ground state with its core levels, 2 runs: 27 s (6 atoms, 1,008 k-points) and 29 s (3 atoms, 8,379 k-points) on 16 vCPUs.", "VASP, r²SCAN ΔSCF core-level binding energy from a ground state and a core-hole run, 2 runs: 6.3 min (48 atoms, 32 k-points) and 12 min (81 atoms, 48 k-points) on 16 vCPUs (AMD EPYC).", "Together these used 5.2 vCPU-hours.", "Its runs, timed or not, include those on its reference."]}}